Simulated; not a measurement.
{"formula": "BiSb", "space_group": "R3m", "property": "Mössbauer parameters", "of": {"nucleus": "121Sb"}, "method": {"name": "r²SCAN+rVV10", "program": "dft", "known_error": "These runs use's own PAW data, which differ from the ground state's."}, "notes": ["The parameters are for atoms at rest. Velocities are for the γ ray of 37.13 keV. The coupling is eQVzz, for the ground level's tabulated quadrupole moment Q of −543 mb (Stone, IAEA, INDC(NDS)-0833, 2021).", "Spin–orbit coupling is left out, which can move the gradients at and beside Bi and Sb. In our tests it moved some heavy elements' by next to nothing, and Bi's in Bi₂Se₃ by over half."], "caution": "The crystal's structure or ground state is in some doubt; see the notes after the results.", "values": {"sites": {"Sb": {"isomer_shift_mm_per_s": -1.96, "quadrupole_coupling_mm_per_s": 2.63, "Vzz_1e21_V_per_m2": -5.99, "asymmetry": 0, "Vzz_axis": "along c"}}}, "structure": {"cell": {"a": 4.436, "c": 11.683}, "sites": [["Bi", "3a", 0, 0, 0], ["Sb", "3a", 0, 0, 0.4667]], "relaxed_in": "r²SCAN+rVV10", "starting_structure": "a calculated one from the Materials Project"}, "ground_state": {"method": "r²SCAN+rVV10", "program": "dft", "energy_above_hull_meV_per_atom": 0, "magnetic_order": "none"}, "notes_on_the_results": {"notes": ["By Löwdin's projections in the DFT code, Sb's valence shell holds 1.78 s and 3.34 p electrons, of which the p orbital along the axis of Vzz holds 1.17 electrons, and the two across it 1.08 each on average. These counts move charge from anions to cations, so they compare only between sites with like neighbours, and to about 0.03 electron. In our tests an imbalance of under 0.2 electron followed the gradient poorly. In a few test crystals an s electron was worth about −19 mm/s of shift, and a p electron +1.", "The isomer shift is against InSb, from the density at the nucleus by a straight line that is fitted to the measured shifts of 16 sites. How well it ranks similar crystals hasn't been tested.", "The remaining notes are on the crystal's structure and ground state.", "The ground state's bands, in r²SCAN+rVV10, touch or overlap only slightly, and that functional can close a real gap."]}, "run_times": {"this_property": ["r²SCAN+rVV10 single point with electric field gradients (2 atoms, 25×25×25 k-mesh): 1.7 min on 4 vCPUs (Intel Xeon).", "r²SCAN+rVV10 single point with electric field gradients on a coarser k-mesh as a check (2 atoms, 6,400 k-points): 62 s on 4 vCPUs (Intel Xeon).", "r²SCAN+rVV10 single point (2 atoms, 9×9×9 k-mesh): 11 s on 4 vCPUs (AMD EPYC).", "Together these used 12 vCPU-minutes."]}}